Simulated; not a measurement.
{"formula": "Y", "space_group": "P6_3/mmc", "property": "relaxed structure and ground state", "method": {"name": "PBE+D3", "program": "dft", "in_general": "The crystal is relaxed with density functional theory in a plane-wave PAW code, using PBE+D3, with spin. That is PBE, a GGA functional, with the D3(BJ) correction for dispersion forces. DFT starts from a learned potential's guess (PET-MAD or PET-OMat) where that lies near the starting structure, and from the starting structure too where the guess goes far. A few collinear magnetic orders are tried wherever a moment survives, and the relaxation keeps the starting symmetry unless such an order lowers it. All this is at 0 K, for perfectly ordered crystals, without zero-point energy, spin–orbit coupling or a Hubbard U."}, "values": {"volume_Å3_per_atom": 31.51, "density_g_per_cm3": 4.68, "formation_energy_eV_per_atom": 0.0, "band_gap_eV": 0.0, "magnetic_order": "none"}, "structure": {"cell": {"a": 3.606, "c": 5.597}, "sites": [["Y", "2c", "1/3", "2/3", 0.25]], "relaxed_in": "PBE+D3", "starting_structure": "a measured one from the Crystallography Open Database", "before_relaxation": {"space_group": "P6_3/mmc", "cell": {"a": 3.651, "c": 5.747}, "sites": [["Y", "2c", "1/3", "2/3", 0.25]]}}, "measured": ["Measured at an unlisted temperature: a = 3.647 Å and c = 5.731 Å (Spedding et al., Acta Crystallographica, 1956; COD 9010984). The relaxed volume is 4.5% smaller.", "The calculation began from the structure of COD 1539818 (Journal of Nuclear Materials 2, 209, 1960)."], "notes_on_the_results": {"notes": ["Relaxed Y: space group P6_3/mmc, 2 atoms in the primitive cell, 31.51 Å³ per atom, 4.68 g/cm³", "Neighbours: Y has 12 Y (6 at 3.49 and 6 at 3.61 Å) [anticuboctahedron].", "Formation energy: 0.000 eV per atom, from hcp Y (space group P6_3/mmc).", "Magnetism: no moments. No lower state came from starting with parallel or opposed spins.", "Band gap (PBE+D3): none, so it is a metal. The density of states at the Fermi level, averaged over about 0.1 eV, is 1.88 per eV per atom."]}, "run_times": {"this_calculation": ["PBE+D3 single point, 6 runs: from 1 s (2 atoms, 144 k-points, spin-polarised) to 13 s (4 atoms, 576 k-points, spin-polarised, light settings) on 4 vCPUs, summing to 38 s.", "PBE+D3 relaxation, 2 runs (2 atoms): 5 s (1,764 k-points, 4 steps) and 8 s (3,888 k-points, 3 steps) on 4 vCPUs (AMD EPYC).", "PBE+D3 single point with band energies (2 atoms, 847 k-points, bands at 259 k-points): 2 s on 4 vCPUs (AMD EPYC).", "s-dftd3, D3 dispersion energies at several volumes (2 atoms): 1 s on 4 vCPUs (AMD EPYC).", "Together these used 3.6 vCPU-minutes."]}}